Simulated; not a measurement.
{"material": "amorphous Ta₈₃Bi₁₇ oxide", "nominal_atomic_percent": {"Bi": 5.11, "O": 69.97, "Ta": 24.92}, "how_its_cells_were_made": "The learned potential PET-MAD-S 1.6 cooled 6 melts of about 100 atoms (starting temperature 4100 to 4500 K) at 91 to 98 K/ps, with its pressure corrected to DFT's, to 45% of their starting temperature, and then to 300 K in a few ps. VASP, in r²SCAN+rVV10 without spin, then relaxed each glass's atoms and volume at 0 K. Springs kept the hot anions from pairing. So fast a quench leaves more disorder than a real glass has, and the composition may really crystallise or unmix.", "cell": "Number 5 of 6. One cell's values scatter about the glass's.", "atoms_in_the_cell": {"Bi": 5, "O": 70, "Ta": 25}, "structure": {"method": "A learned potential's quench, last relaxed in r²SCAN+rVV10 by our DFT code.", "cubic_cell_side_angstrom": 11.262, "positions_angstrom": {"Bi": [[0.36, 10.73, 3.52], [11.19, 3.92, 5.62], [0.93, 2.09, 9.89], [0.52, 7.21, 2.67], [2.7, 10.02, 7.78]], "O": [[5.97, 4.16, 0.22], [8.91, 8.77, 0.65], [8.08, 7.19, 2.82], [3.27, 4.22, 9.01], [4.82, 1.15, 1.21], [5.61, 3.56, 7.93], [7.29, 1.27, 9.24], [1.67, 9.36, 5.12], [0.28, 10.83, 11.08], [5.19, 6.19, 7.22], [2.89, 6.6, 3.0], [3.24, 8.2, 0.5], [7.77, 9.54, 3.81], [0.06, 4.9, 0.88], [10.05, 6.49, 9.86], [1.41, 9.09, 2.2], [7.52, 5.25, 6.14], [5.77, 10.69, 10.2], [3.74, 8.12, 7.89], [9.18, 0.29, 11.2], [0.21, 4.08, 9.48], [10.78, 8.72, 3.93], [6.77, 7.61, 5.37], [1.09, 6.73, 4.81], [2.63, 5.68, 6.74], [10.34, 1.43, 8.93], [9.57, 8.99, 6.17], [9.85, 10.81, 2.24], [7.59, 1.95, 0.43], [8.01, 4.73, 3.64], [11.0, 4.38, 3.56], [6.0, 8.21, 1.28], [1.09, 2.21, 2.13], [10.19, 0.05, 5.04], [6.26, 8.96, 7.89], [5.71, 5.9, 2.29], [3.8, 7.65, 5.25], [10.24, 2.71, 0.14], [2.93, 3.02, 0.23], [6.47, 2.84, 5.41], [4.86, 2.23, 10.05], [9.34, 2.95, 5.36], [2.2, 4.11, 4.57], [8.71, 3.79, 9.6], [3.62, 5.57, 0.79], [2.49, 9.9, 9.8], [9.82, 6.61, 5.06], [7.65, 11.08, 6.73], [9.35, 2.43, 2.58], [8.32, 10.04, 9.43], [3.07, 0.27, 4.31], [4.2, 8.87, 2.96], [0.31, 8.37, 11.06], [7.91, 0.83, 3.83], [10.51, 9.2, 8.97], [3.86, 2.57, 6.26], [2.43, 11.25, 1.14], [1.04, 8.66, 7.41], [5.05, 0.5, 7.9], [4.76, 9.83, 5.8], [4.71, 5.04, 4.91], [6.72, 2.98, 2.6], [1.86, 6.79, 9.32], [7.08, 10.81, 1.51], [3.62, 2.57, 3.13], [10.9, 6.73, 7.3], [4.73, 6.06, 9.81], [0.99, 2.0, 5.32], [2.45, 1.54, 8.39], [8.65, 4.9, 0.84]], "Ta": [[6.88, 10.64, 8.49], [8.92, 1.95, 9.99], [2.97, 5.84, 4.85], [8.64, 10.4, 5.28], [7.01, 4.63, 1.76], [4.28, 7.24, 1.72], [9.97, 9.82, 10.68], [5.99, 1.04, 11.05], [8.1, 6.42, 4.59], [11.25, 8.04, 5.84], [3.02, 1.74, 1.56], [5.32, 8.02, 6.53], [2.77, 2.19, 4.81], [8.52, 0.74, 1.86], [7.57, 8.86, 1.98], [5.88, 4.44, 6.32], [1.81, 9.58, 0.27], [0.13, 7.53, 8.95], [7.89, 2.71, 4.22], [10.07, 4.76, 10.58], [3.42, 6.19, 8.42], [10.93, 3.4, 1.98], [4.26, 4.44, 10.75], [4.24, 2.12, 8.17], [3.46, 9.6, 4.47]]}}, "density": {"method": "The volume that VASP's r²SCAN+rVV10 gave after the learned potential's quench.", "known_error": "It was 4% from the measured density (root mean square) in 45 oxide glasses and dense films.", "g_per_cm3": 7.78}, "thermal_conductivity": {"method": "Calculated by the harmonic theory of Allen and Feldman, in r²SCAN+rVV10 without spin, by our plane-wave PAW DFT code. That relaxed the cell's atoms again at its volume, to 0.003 eV/Å, and found its force constants by perturbation theory, at 500 eV and Γ. They were interpolated to 4×4×4 wavevectors, with the long-ranged forces of the Born charges. A mode's diffusivity sums its couplings to the others by the heat flux, and we gave that sum's delta function a Gaussian's standard deviation of 1.1 meV, which is four spacings of the lower half of the modes. The modes have Bose–Einstein statistics, and the structure is frozen at every temperature. Anharmonicity, the long free paths of sound waves, any electrons' heat and a film's interfaces are left out.", "known_error": "It usually reads low, and it failed its check on films. For about 55 bulk oxide glasses at room temperature, it gave a median 0.8 of the measured value, and 0.65 to 1.1 for eight in ten. About a quarter of those were measured as diffusivities, which we multiplied by our own heat capacities. For 19 oxide and nitride films the median was 0.8 too, but that range was 0.5 to 1.6, and it predicted the changes between one laboratory's films no better than assuming none. In–Zn and In–Ga–Zn oxides read 0.45 to 0.75, and no oxide of Hf or Zr could be checked. Other temperatures are nearly unchecked, and the cold values can be much lower still, as Si₃N₄'s was at 100 K.", "at_300_k_w_per_m_k": 0.604, "along_x_y_and_z_at_300_k_w_per_m_k": [0.609, 0.608, 0.594], "by_temperature_w_per_m_k": {"100 K": 0.318, "150 K": 0.426, "200 K": 0.504, "250 K": 0.561, "300 K": 0.604, "400 K": 0.659, "500 K": 0.69, "600 K": 0.71}}, "dielectric_response": {"method": "Perturbation theory in r²SCAN+rVV10 by our DFT code, on a shifted 2×2×2 mesh, with the ions' part from the harmonic modes at Γ. One soft mode can dominate that part in a cell.", "known_error": "These weren't themselves checked against measurements. In 356 oxide cells both constants were a median 2% above those of a method in VASP, whose static constant erred by about 25% against measured oxides. That one was 1.6 to 1.8 times too high for five of nine films with much La or Zr, and only 0.4 to 0.6 of the four highest measured constants, those of Nb₂O₅, SrTa₂O₆, LaLuO₃ and a bismuth borate.", "electronic_dielectric_constant": 4.39, "static_dielectric_constant": 21.9, "mean_born_charges_e": {"Bi": 4.12, "O": -2.5, "Ta": 6.18}}, "run_times": ["r²SCAN+rVV10 relaxation, perturbation theory with a field and Allen–Feldman sums in our DFT code (100 atoms): 688 s on 16 vCPUs (AMD EPYC)."]}